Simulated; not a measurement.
{"formula": "Ba2Au4Zn3Ge", "space_group": "P-4m2", "property": "Bader charges", "method": {"name": "r²SCAN, with Bader's analysis of the density", "program": "our DFT code", "known_error": "In our tests on over 100 crystals, our DFT code's and VASP's mean charges of an element differed by 0.01 e in the median, and by about 0.3 e at most, in perchlorates, where our DFT code's match a calculation with all the electrons."}, "notes": ["Sites are numbered by element in the order of the structure's list, and are given only where an element's atoms differ by 0.05 e or more.", "A Bader charge is not an oxidation state: in a salt it's usually smaller, and in an alloy it also counts how the atoms share the space.", "Our own script averages the atoms' charges, and gives any maximum of the density on a bond between two like atoms of a non-metal or metalloid to those atoms.", "Electrons between the atoms, as in an electride, count as an atom's unless the density has a maximum there.", "The values leave out spin–orbit coupling."], "structure": {"cell": {"a": 4.693, "c": 10.255}, "sites": [["Ba", "2g", 0, 0.5, 0.2492], ["Au", "1a", 0, 0, 0], ["Au", "1b", 0.5, 0.5, 0], ["Au", "2g", 0, 0.5, 0.6217], ["Zn", "1c", 0.5, 0.5, 0.5], ["Zn", "2g", 0, 0.5, 0.8791], ["Ge", "1d", 0, 0, 0.5]], "relaxed_in": "r²SCAN", "starting_structure": "a calculated one from the Alexandria database"}, "values": {"mean_charges_e": {"Ba": 1.33, "Au": -0.9, "Zn": 0.31, "Ge": 0.03}, "charges_of_unlike_sites_e": {"Au1": -0.78, "Au2": -0.78, "Au3": -1.03}, "mean_basin_volumes_Å3": {"Ba": 25.5, "Au": 26.9, "Zn": 15.9, "Ge": 19.9}}, "ground_state": {"method": "r²SCAN", "program": "our DFT code", "energy_above_hull_meV_per_atom": 46, "magnetic_order": "none"}, "run_times": {"this_property": ["Our DFT code, r²SCAN single point with Bader charges (10 atoms, 384 k-points): 45 s on 4 vCPUs (AMD EPYC)."]}}